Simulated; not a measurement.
{"material": "amorphous SiO₂/largely crystalline HfO₂ with an oxide layer of Sm, at 3.6×10¹⁴ cations/cm²", "family": "thinner and thicker dipole layers between amorphous silica and largely crystalline hafnia", "design": {"dopant": "Sm", "codopant": null, "share": 50, "cations": 4}, "added_cations_1e14_per_cm2": {"Sm": 3.63}, "method": "Learned potentials made this structure. NEP89 quenched the two films, and PET-MAD relaxed them, and then, with every mass set to 25 u, melted the middle of the stack at 5000 K, held it at 3200 K for 4.5 ps, cooled it to 1400 K in 9 ps and then to 100 K, and relaxed it. r²SCAN in our DFT code at 500 eV (PAW, Γ point, dipole correction) then relaxed it for up to 12 steps, towards 0.12 eV/Å. Atoms tagged 0 stayed where the potentials put them, and those tagged 2 moved as one body. The undoped stacks' and crystalline oxides' values were calculated beforehand in our DFT code, with the same PAW files. A threshold shift is the vacuum step of a blank, which is the same stack with a layer of HfO₂, less this stack's. The learned potential is poor for open 4f shells, so it melted Y in place of Sm, and only the DFT relaxation tells the two apart. There Sm is trivalent, with its 4f electrons held in the core, so their levels are left out of the gap. The blank's layer has as many cations as this one. What HSE06 adds to the blank is taken from a blank with eight. No cell was tested for whether bonds still join the silica to the hafnia.", "check_against_measurements": "At this dose the method failed its check. With La, Al and Y, mean shifts from the blank were 0.165 V off, where predicting no shift gives 0.166, though the three came out in the measured order. From the stack with no layer, which wasn't the check's zero, they were 0.05 V off. The measured values were interpolated or scaled from other doses, and the other elements and quantities are unchecked at this one. No measured shift was compared for Sm.", "limits": "There is no silicon channel, gate metal or fixed charge, and the layer was put at the interface by hand. The potentials have no explicit long-range electrostatics. PET-MAD's energies favour large dipoles more than r²SCAN's do, so it probably exaggerates differences between layers. The slab's free faces can set its gap. The melt's height is fixed by an assumed volume for each oxide, which the added thickness mostly repeats.", "note": "This is one small glass. Its step scatters from glass to glass by 0.6 to 1.2 V, depending on the layer, so only the mean of many is a prediction. A state's shares are as our DFT code divides it among the atoms, and another division would give other shares.", "caution": "Some of these results are doubtful; see the notes after them.", "zero_of_the_shifts": "The blank only adds HfO₂ to HfO₂, which should shift nothing, yet its vacuum step lies 0.21 ± 0.05 V from that of the stack with no layer, for an unknown cause. So the zero of these shifts is unsure by about that much, and those from the blank were mostly more negative than the measured ones.", "threshold_shift_of_all_cells_V": {"mean": -0.344, "standard_error": 0.074, "cells": 128, "mean_from_the_stack_with_no_layer": -0.13}, "r2SCAN": {"vacuum_step_hafnia_less_silica_eV": -2.204, "slab_gap_eV": 3.412, "highest_filled_state_shares": {"Si": 0.02, "O": 0.95, "Hf": 0.01, "Sm": 0.02}, "lowest_empty_state_shares": {"Si": 0.0, "O": 0.4, "Hf": 0.6, "Sm": 0.0}, "threshold_shift_V": 0.883, "largest_force_left_eV_per_angstrom": 0.057, "dopants": {"Sm": {"effective_coordination_number": 5.28, "oxygen_bond_angstrom": 2.338, "share_of_its_oxygens_on_Si": 0.37, "share_of_its_oxygens_on_Hf": 0.79}}, "Si_O_Si_bridges": 43, "oxygens_on_one_Si": 10, "O_O_bonds": 0}, "structure_from_the_learned_potentials": {"cell_angstrom": [10.5, 10.5, 28.0], "elements": "Si Si O O O O Si Si O Si Si Si O O Si O O O O O Si Si Si O Si Si O O Si Si O Si O O O O O Si Si O O O O O O O O O O O Si O Si O O O Si O O O Si O O O O O O O O Si Si O O O O O Hf Hf Hf O O O Hf O O O O O Hf O Hf O Hf O O O O Hf O O Hf O Hf Hf Hf O O Hf Hf O Hf O O O O O Hf O O O O O Hf Hf Hf O Hf O Hf O O O O O O Hf O O O O O Hf O Hf O O O O Sm O O Sm Sm Sm", "tags": "1110111010001000001010101001111100010000111001100100101001011110011001011121111112121222212121211222122211121122221211122121211222111122222211211111111111", "positions_angstrom": [[1.746, 8.599, 12.361], [8.183, 0.984, 9.222], [2.111, 5.836, 9.655], [2.651, 1.291, 7.227], [1.316, 2.369, 14.815], [5.634, 9.33, 11.345], [3.829, 4.857, 14.206], [8.625, 1.405, 6.118], [7.319, 7.956, 12.818], [2.862, 2.906, 7.158], [1.826, 6.92, 8.51], [10.411, 3.842, 6.068], [5.171, 4.884, 13.3], [6.499, 3.457, 7.391], [7.624, 4.631, 7.435], [4.256, 3.054, 6.236], [7.015, 5.874, 6.611], [8.949, 10.359, 5.695], [6.094, 3.583, 16.744], [7.37, 8.236, 5.569], [0.268, 0.438, 11.035], [3.783, 0.12, 7.265], [2.794, 4.391, 9.984], [3.461, 9.398, 6.233], [6.506, 8.008, 11.426], [7.291, 8.768, 8.776], [8.755, 1.414, 7.761], [2.863, 1.025, 12.872], [0.224, 3.436, 11.58], [7.881, 3.868, 10.235], [0.151, 1.83, 11.938], [5.423, 5.103, 11.685], [2.096, 7.242, 5.364], [6.136, 8.044, 7.885], [7.091, 1.838, 5.631], [6.82, 4.338, 11.363], [9.135, 4.276, 6.98], [0.604, 6.722, 5.852], [6.324, 7.329, 6.422], [3.176, 3.6, 8.616], [2.746, 8.716, 13.615], [1.096, 7.076, 12.426], [7.528, 2.323, 9.863], [7.843, 4.937, 8.999], [9.776, 2.42, 5.486], [7.527, 7.968, 10.146], [1.508, 8.426, 9.034], [1.421, 3.504, 6.651], [3.222, 7.095, 7.687], [0.118, 4.502, 12.857], [3.409, 7.758, 6.209], [8.639, 8.682, 7.816], [1.186, 5.709, 13.315], [4.869, 7.239, 5.7], [1.52, 0.393, 9.978], [10.0, 7.893, 5.586], [8.78, 8.806, 6.168], [0.491, 9.646, 12.027], [7.026, 10.352, 9.023], [9.418, 3.847, 10.738], [2.128, 1.053, 14.266], [5.556, 6.666, 11.355], [4.175, 4.513, 10.817], [5.224, 0.85, 7.04], [3.758, 9.966, 8.726], [1.616, 3.625, 10.792], [2.622, 4.994, 13.132], [0.204, 5.249, 5.231], [0.657, 6.54, 7.469], [2.461, 9.584, 9.681], [5.748, 2.313, 6.519], [9.38, 0.41, 10.178], [3.359, 0.864, 15.48], [6.293, 2.556, 19.111], [7.992, 2.551, 22.764], [5.784, 1.274, 13.96], [6.981, 7.926, 14.739], [5.063, 0.684, 18.621], [5.092, 4.172, 18.428], [4.082, 9.632, 17.946], [3.591, 6.072, 15.26], [2.743, 6.056, 22.757], [0.332, 7.938, 18.528], [10.434, 2.554, 22.706], [8.68, 2.61, 15.583], [7.994, 6.05, 22.759], [2.736, 9.555, 22.761], [10.388, 7.807, 20.75], [9.139, 7.803, 22.336], [3.572, 7.101, 17.663], [6.552, 9.551, 21.236], [1.214, 2.632, 19.063], [9.14, 0.8, 22.338], [0.886, 6.016, 18.988], [7.665, 4.298, 20.947], [0.818, 5.899, 14.882], [1.019, 9.69, 19.131], [3.886, 0.802, 22.337], [5.138, 0.801, 20.752], [7.667, 0.799, 20.95], [10.491, 0.974, 18.691], [5.139, 7.8, 20.75], [3.886, 7.804, 22.333], [3.889, 4.303, 22.338], [7.641, 9.499, 17.342], [6.438, 9.578, 19.112], [0.964, 1.13, 17.002], [1.303, 6.056, 21.23], [5.15, 7.806, 18.494], [9.16, 2.554, 18.982], [6.552, 6.05, 21.235], [7.666, 7.802, 20.948], [5.138, 4.301, 20.753], [10.39, 0.802, 20.751], [0.864, 4.231, 16.853], [10.435, 6.055, 22.704], [2.243, 2.669, 16.71], [2.833, 8.934, 11.136], [3.249, 4.45, 17.704], [2.416, 7.806, 20.942], [2.418, 0.805, 20.945], [5.93, 5.933, 18.992], [6.552, 2.548, 21.237], [7.827, 2.622, 17.416], [1.3, 9.556, 21.231], [8.916, 0.635, 17.441], [5.161, 1.975, 15.552], [10.43, 9.556, 22.706], [1.303, 2.554, 21.233], [2.741, 2.555, 22.762], [7.871, 6.207, 15.036], [9.03, 8.362, 18.121], [1.275, 7.791, 16.789], [6.343, 0.858, 16.99], [5.177, 9.551, 22.704], [9.14, 4.3, 22.334], [5.183, 2.551, 22.71], [5.185, 6.055, 22.71], [7.988, 9.551, 22.769], [2.417, 4.304, 20.947], [3.967, 2.082, 17.74], [10.343, 4.213, 18.643], [10.389, 4.3, 20.748], [2.2, 5.943, 16.694], [8.212, 9.433, 15.401], [5.129, 8.834, 14.736], [1.146, 10.316, 14.685], [6.384, 7.986, 16.939], [9.332, 4.777, 15.278], [8.757, 4.531, 17.478], [3.765, 3.481, 15.121], [4.583, 10.137, 12.955], [3.149, 8.956, 15.802], [9.845, 0.719, 15.34]]}, "structure_after_r2SCAN": {"cell_angstrom": [10.5, 10.5, 28.0], "elements": "Si Si O O O O Si Si O Si Si Si O O Si O O O O O Si Si Si O Si Si O O Si Si O Si O O O O O Si Si O O O O O O O O O O O Si O Si O O O Si O O O Si O O O O O O O O Si Si O O O O O Hf Hf Hf O O O Hf O O O O O Hf O Hf O Hf O O O O Hf O O Hf O Hf Hf Hf O O Hf Hf O Hf O O O O O Hf O O O O O Hf Hf Hf O Hf O Hf O O O O O O Hf O O O O O Hf O Hf O O O O Sm O O Sm Sm Sm", "tags": "1110111010001000001010101001111100010000111001100100101001011110011001011121111112121222212121211222122211121122221211122121211222111122222211211111111111", "positions_angstrom": [[1.738, 8.664, 12.338], [8.176, 0.988, 9.215], [2.118, 5.841, 9.658], [2.651, 1.291, 7.227], [1.339, 2.573, 14.804], [5.563, 9.332, 11.164], [3.842, 4.988, 14.168], [8.625, 1.405, 6.118], [7.204, 8.148, 12.822], [2.862, 2.906, 7.158], [1.826, 6.92, 8.51], [10.411, 3.842, 6.068], [5.19, 4.944, 13.276], [6.499, 3.457, 7.391], [7.624, 4.631, 7.435], [4.256, 3.054, 6.236], [7.015, 5.874, 6.611], [8.949, 10.359, 5.695], [6.102, 3.778, 16.759], [7.37, 8.236, 5.569], [0.263, 0.485, 11.023], [3.783, 0.12, 7.265], [2.81, 4.4, 9.974], [3.461, 9.398, 6.233], [6.476, 8.054, 11.376], [7.291, 8.768, 8.776], [8.755, 1.414, 7.761], [2.878, 1.22, 12.862], [0.239, 3.476, 11.558], [7.886, 3.868, 10.224], [0.146, 1.873, 11.942], [5.442, 5.122, 11.657], [2.096, 7.242, 5.364], [6.136, 8.044, 7.885], [7.091, 1.838, 5.631], [6.83, 4.332, 11.36], [9.135, 4.276, 6.98], [0.604, 6.722, 5.852], [6.324, 7.329, 6.422], [3.176, 3.6, 8.616], [2.724, 8.795, 13.588], [1.088, 7.146, 12.354], [7.522, 2.326, 9.862], [7.843, 4.937, 8.999], [9.776, 2.42, 5.486], [7.559, 7.982, 10.152], [1.504, 8.429, 9.035], [1.421, 3.504, 6.651], [3.222, 7.095, 7.687], [0.149, 4.576, 12.806], [3.409, 7.758, 6.209], [8.639, 8.682, 7.816], [1.208, 5.792, 13.247], [4.869, 7.239, 5.7], [1.502, 0.418, 9.956], [10.0, 7.893, 5.586], [8.78, 8.806, 6.168], [0.477, 9.716, 12.043], [7.026, 10.352, 9.023], [9.428, 3.858, 10.716], [2.174, 1.276, 14.265], [5.592, 6.677, 11.324], [4.195, 4.523, 10.8], [5.224, 0.85, 7.04], [3.758, 9.966, 8.726], [1.635, 3.626, 10.779], [2.652, 5.098, 13.075], [0.204, 5.249, 5.231], [0.657, 6.54, 7.469], [2.447, 9.607, 9.657], [5.748, 2.313, 6.519], [9.369, 0.435, 10.187], [3.392, 1.116, 15.495], [6.308, 2.746, 19.121], [7.972, 2.739, 22.767], [5.846, 1.469, 13.951], [6.923, 8.112, 14.758], [5.056, 0.884, 18.633], [5.081, 4.355, 18.415], [4.049, 9.834, 18.042], [3.606, 6.223, 15.194], [2.722, 6.243, 22.76], [0.296, 8.096, 18.544], [10.414, 2.742, 22.71], [8.628, 2.766, 15.602], [7.974, 6.237, 22.762], [2.715, 9.742, 22.764], [10.367, 7.994, 20.753], [9.118, 7.99, 22.34], [3.563, 7.328, 17.568], [6.531, 9.738, 21.239], [1.22, 2.812, 19.069], [9.119, 0.988, 22.342], [0.866, 6.192, 19.032], [7.645, 4.485, 20.95], [0.865, 6.032, 14.81], [0.999, 9.852, 19.125], [3.866, 0.99, 22.34], [5.118, 0.989, 20.755], [7.647, 0.986, 20.954], [10.509, 1.144, 18.674], [5.118, 7.988, 20.753], [3.866, 7.991, 22.337], [3.868, 4.491, 22.341], [7.625, 9.685, 17.358], [6.439, 9.772, 19.118], [0.98, 1.31, 16.994], [1.282, 6.243, 21.234], [5.112, 7.998, 18.487], [9.184, 2.719, 18.985], [6.532, 6.237, 21.238], [7.646, 7.99, 20.952], [5.118, 4.489, 20.757], [10.369, 0.99, 20.754], [0.866, 4.418, 16.852], [10.414, 6.242, 22.707], [2.258, 2.854, 16.721], [2.818, 9.003, 11.125], [3.255, 4.664, 17.675], [2.396, 7.994, 20.945], [2.397, 0.993, 20.948], [5.888, 6.129, 18.996], [6.531, 2.736, 21.24], [7.829, 2.798, 17.448], [1.279, 9.743, 21.234], [8.915, 0.797, 17.451], [5.206, 2.172, 15.526], [10.41, 9.743, 22.709], [1.282, 2.742, 21.236], [2.72, 2.742, 22.765], [7.778, 6.391, 15.066], [8.996, 8.53, 18.141], [1.184, 7.902, 16.792], [6.328, 1.037, 16.995], [5.156, 9.738, 22.707], [9.119, 4.487, 22.337], [5.162, 2.738, 22.713], [5.164, 6.242, 22.713], [7.967, 9.739, 22.772], [2.396, 4.492, 20.95], [3.965, 2.305, 17.794], [10.356, 4.39, 18.647], [10.368, 4.488, 20.751], [2.212, 6.117, 16.62], [8.184, 9.582, 15.409], [5.104, 9.035, 14.747], [1.245, 10.504, 14.701], [6.346, 8.188, 16.946], [9.311, 4.942, 15.256], [8.749, 4.7, 17.514], [3.777, 3.652, 15.124], [4.62, 10.264, 12.862], [3.072, 9.183, 15.818], [9.796, 0.847, 15.24]]}, "notes_on_the_results": {"known_limit": "Where our DFT code holds a lanthanide's 4f shell in the core, it uses pslibrary's PAW files with an added f projector. That projector was set by agreement with VASP, so a repeat in VASP isn't wholly independent. "}, "run_times": ["melt and quench of 2 cells with the learned potential PET-MAD, 64 runs (154 atoms): 2,962 to 6,970 s each on 4 vCPUs (AMD EPYC).", "r²SCAN relaxation in our DFT code, 128 runs (154 atoms): 125 to 928 s each on 16 vCPUs (AMD EPYC, Intel Xeon).", "HSE06 single point in our DFT code, 4 runs (154 atoms): 391 to 704 s each on 16 vCPUs (AMD EPYC, Intel Xeon)."]}